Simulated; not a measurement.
{"material": "amorphous Zr₆₇Hf₂₅Si₈ oxide", "nominal_atomic_percent": {"Hf": 8.33, "O": 66.67, "Si": 2.67, "Zr": 22.33}, "how_its_cells_were_made": "The learned potential PET-MAD-S 1.6 cooled 6 melts of about 100 atoms (starting temperature 4000 to 4500 K) at 88 to 99 K/ps, with its pressure corrected to DFT's, to 45% of their starting temperature, and then to 300 K in a few ps. VASP, in r²SCAN+rVV10 without spin, then relaxed each glass's atoms and volume at 0 K. Springs kept the hot anions from pairing. So fast a quench leaves more disorder than a real glass has, and the composition may really crystallise or unmix.", "cell": "Number 5 of 6. One cell's values scatter about the glass's.", "atoms_in_the_cell": {"Hf": 9, "O": 68, "Si": 2, "Zr": 23}, "structure": {"method": "A learned potential's quench, last relaxed in r²SCAN+rVV10 by our DFT code.", "cubic_cell_side_angstrom": 10.672, "positions_angstrom": {"Hf": [[9.89, 0.17, 8.3], [1.42, 5.14, 5.65], [9.44, 9.12, 1.45], [9.14, 7.17, 7.3], [4.64, 1.44, 1.0], [4.67, 3.35, 4.63], [5.34, 4.6, 1.5], [7.55, 6.85, 10.6], [0.27, 7.9, 4.23]], "O": [[9.37, 2.11, 9.22], [1.94, 8.93, 4.88], [1.34, 9.29, 10.5], [3.8, 9.53, 3.0], [3.95, 5.71, 0.67], [9.57, 7.45, 0.18], [4.95, 1.25, 6.58], [9.16, 8.11, 3.25], [4.13, 2.96, 2.6], [3.88, 10.33, 0.24], [2.69, 3.88, 4.62], [0.01, 4.29, 4.25], [1.43, 6.27, 0.11], [10.25, 9.62, 5.08], [4.37, 9.13, 5.8], [0.72, 1.6, 4.14], [9.57, 5.35, 2.09], [8.09, 5.43, 7.74], [6.46, 2.89, 1.48], [8.59, 2.96, 6.75], [3.21, 1.1, 4.6], [8.39, 10.48, 2.69], [8.63, 3.2, 3.59], [2.96, 2.92, 7.22], [1.83, 6.46, 4.02], [0.02, 1.02, 6.63], [5.73, 0.37, 2.42], [4.26, 3.2, 0.09], [6.59, 6.44, 1.82], [7.87, 0.21, 7.92], [2.65, 8.07, 8.75], [2.82, 6.26, 6.42], [1.88, 4.63, 2.0], [0.35, 2.84, 1.55], [6.68, 2.91, 8.48], [3.38, 8.08, 0.92], [7.44, 8.84, 0.86], [6.41, 8.63, 3.6], [6.62, 10.26, 5.69], [10.51, 6.07, 8.45], [10.54, 6.68, 5.8], [4.3, 6.97, 3.1], [4.03, 4.96, 8.73], [8.67, 1.86, 1.07], [3.7, 1.39, 9.0], [0.98, 0.72, 9.31], [6.51, 4.97, 10.31], [8.33, 5.63, 4.42], [7.79, 7.99, 8.8], [6.05, 1.87, 4.42], [2.55, 1.22, 1.6], [5.37, 9.6, 8.44], [5.67, 7.84, 10.49], [1.02, 8.15, 2.27], [10.31, 8.81, 8.03], [5.45, 6.81, 5.57], [0.36, 3.8, 6.74], [9.22, 10.3, 10.26], [0.96, 3.69, 9.63], [7.86, 7.99, 5.93], [6.34, 0.96, 10.42], [2.6, 0.14, 7.14], [5.65, 4.74, 3.58], [0.21, 10.58, 1.74], [5.52, 6.83, 8.13], [8.43, 1.08, 4.94], [5.79, 3.86, 6.23], [9.05, 4.45, 10.24]], "Si": [[9.26, 4.7, 3.51], [3.59, 1.45, 7.36]], "Zr": [[8.27, 9.64, 4.55], [0.19, 4.7, 0.66], [9.94, 2.52, 5.3], [7.52, 2.87, 10.33], [1.42, 0.15, 5.4], [7.56, 1.61, 2.8], [6.06, 4.83, 7.92], [6.98, 9.9, 9.65], [10.51, 1.34, 0.34], [2.51, 6.55, 2.0], [2.93, 3.41, 9.24], [3.51, 7.46, 5.01], [4.9, 10.66, 4.43], [5.98, 8.47, 6.88], [9.7, 4.01, 8.26], [6.99, 1.65, 6.54], [5.31, 8.53, 1.82], [6.64, 6.57, 3.98], [2.0, 2.77, 2.91], [2.24, 9.79, 1.65], [0.63, 7.63, 9.53], [2.74, 10.13, 9.22], [4.08, 6.89, 9.63]]}}, "density": {"method": "The volume that VASP's r²SCAN+rVV10 gave after the learned potential's quench.", "known_error": "It was 4% from the measured density (root mean square) in 45 oxide glasses and dense films.", "g_per_cm3": 6.62}, "thermal_conductivity": {"method": "Calculated by the harmonic theory of Allen and Feldman, in r²SCAN+rVV10 without spin, by our plane-wave PAW DFT code. That relaxed the cell's atoms again at its volume, to 0.003 eV/Å, and found its force constants by perturbation theory, at 500 eV and Γ. They were interpolated to 4×4×4 wavevectors, with the long-ranged forces of the Born charges. A mode's diffusivity sums its couplings to the others by the heat flux, and we gave that sum's delta function a Gaussian's standard deviation of 1.1 meV, which is four spacings of the lower half of the modes. The modes have Bose–Einstein statistics, and the structure is frozen at every temperature. Anharmonicity, the long free paths of sound waves, any electrons' heat and a film's interfaces are left out.", "known_error": "It usually reads low, and it failed its check on films. For about 55 bulk oxide glasses at room temperature, it gave a median 0.8 of the measured value, and 0.65 to 1.1 for eight in ten. About a quarter of those were measured as diffusivities, which we multiplied by our own heat capacities. For 19 oxide and nitride films the median was 0.8 too, but that range was 0.5 to 1.6, and it predicted the changes between one laboratory's films no better than assuming none. In–Zn and In–Ga–Zn oxides read 0.45 to 0.75, and no oxide of Hf or Zr could be checked. Other temperatures are nearly unchecked, and the cold values can be much lower still, as Si₃N₄'s was at 100 K.", "at_300_k_w_per_m_k": 0.962, "along_x_y_and_z_at_300_k_w_per_m_k": [1.0, 1.01, 0.873], "by_temperature_w_per_m_k": {"100 K": 0.451, "150 K": 0.647, "200 K": 0.791, "250 K": 0.892, "300 K": 0.962, "400 K": 1.05, "500 K": 1.1, "600 K": 1.13}}, "dielectric_response": {"method": "Perturbation theory in r²SCAN+rVV10 by our DFT code, on a shifted 2×2×2 mesh, with the ions' part from the harmonic modes at Γ. One soft mode can dominate that part in a cell.", "known_error": "These weren't themselves checked against measurements. In 356 oxide cells both constants were a median 2% above those of a method in VASP, whose static constant erred by about 25% against measured oxides. That one was 1.6 to 1.8 times too high for five of nine films with much La or Zr, and only 0.4 to 0.6 of the four highest measured constants, those of Nb₂O₅, SrTa₂O₆, LaLuO₃ and a bismuth borate.", "electronic_dielectric_constant": 4.67, "static_dielectric_constant": 23.9, "mean_born_charges_e": {"Hf": 5.18, "O": -2.54, "Si": 3.51, "Zr": 5.17}}, "run_times": ["r²SCAN+rVV10 relaxation, perturbation theory with a field and Allen–Feldman sums in our DFT code (102 atoms): 620 s on 16 vCPUs (AMD EPYC)."]}